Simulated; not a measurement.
{"formula": "Yb4As3", "space_group": "I-43d", "property": "surface energy and work function", "of": {"face": "(1 1 0)", "terminations": ["half a plane of As, with YbAs at 0.73 Å beneath it as cut", "half a plane of As, with YbAs at 0.73 Å beneath it as cut"]}, "method": {"name": "r²SCAN+rVV10 on a slab", "program": "dft", "known_error": "In our r²SCAN tests on four faces of Fe and Ni, work functions were 0.25 to 1.0 eV too low, and Fe's mean surface energy matched measurement; other magnets' are untested."}, "notes": ["The slab was started in the crystal's magnetic order, and no other was tried at the face.", "Its f electrons can settle in other orbitals than the crystal's, which isn't checked directly. In our tests that moved a metal's surface energy by about 0.1 J/m², and made an oxide's far too high.", "The surface stress is rough: in our test on one face of a metal, it went from 0.8 to 1.9 N/m with the mesh and the thickness.", "The cut leaves half of one plane on each side, and a face that ends in a whole plane can have very different values.", "The cut breaks 22.4 Yb–As (2.88 to 3.16 Å) and 7.5 Yb–Yb (3.38 Å) bonds per nm², for the two new faces together.", "The slab's two sides end in the same planes, but their atoms may lie differently, so its energy and stress are their means, and any pair of numbers has one for each.", "The slab is bare and stoichiometric. A learned potential (PET-OMat) chose its cut and starting positions, from which r²SCAN+rVV10 relaxed it, with its middle held. A reconstruction may have been missed, and no other thickness was tried.", "The values leave out spin–orbit coupling.", "The remaining notes are on the crystal's structure and ground state.", "r²SCAN binds trivalent Yb too weakly, by about 0.6 eV for each Yb atom beyond its usual error, and divalent YbCl₂ by 0.4, in our tests against measurement."], "caution": "The crystal's structure or ground state is in some doubt; see the notes after the results.", "values": {"mean_surface_energy_J_per_m2": 1.36, "work_function_eV": [3.85, 3.9], "mean_tensile_surface_stress_averaged_over_directions_N_per_m": 0.0, "outer_atoms_move_out_from_slab_middle_A": [{"As": -0.15}, {"As": -0.14}]}, "structure": {"cell": {"a": 8.698}, "sites": [["Yb", "16c", 0.0684, 0.0684, 0.0684], ["As", "12a", 0.375, 0, 0.25]], "relaxed_in": "r²SCAN+rVV10", "starting_structure": "a calculated one from the Materials Project", "slab": {"atoms": 56, "thickness_A": 12.3, "surface_cell": {"a": 7.53, "b": 14.42, "gamma": 100.0}}}, "ground_state": {"method": "r²SCAN+rVV10", "program": "dft", "energy_above_hull_meV_per_atom": 0, "magnetic_order": "ferromagnetic", "kind_of_order_is_decided_in_this_method": false}, "notes_on_the_results": {"notes": ["Another cut of this face gives 1.38 J/m², as the mean of its two sides.", "The remaining notes are on the crystal's structure and ground state.", "The magnetic order is undecided, since the lowest states are too close to rank with confidence. DFT often gives a metal weak moments that the real one lacks, so this one's may not be real.", "r²SCAN puts ytterbium's filled 4f states too high, which often closes a gap, and then makes its magnetic order unreliable. In that functional the crystal's electrons nearly fill whole bands, so the real one may well be a semiconductor.", "Spin–orbit coupling takes the ground state's density of states at the Fermi level from 2.07 to 5.44 per eV per atom. So large a change may come from a sharp peak, and is then unreliable.", "Spin–orbit coupling takes the ground state's largest spin moment from 0.24 to 0.13 μB.", "Its moment on Yb probably comes from its 4f states lying too high, since divalent Yb has none."]}, "run_times": {"this_property": ["The learned potential PET-OMat, first guess at the structure, which DFT may not use (14 atoms): 11 s on 4 vCPUs (AMD EPYC).", "The learned potential PET-OMat, screening and relaxations of candidate slabs, 4 runs (at most 96 atoms): from 52 s (1 face) to 1.7 min (8 faces) on 16 vCPUs (AMD EPYC), summing to 4.9 min.", "r²SCAN+rVV10 relaxation in a fixed cell, 4 runs (spin-polarised, cell with vacuum): from 6.9 min (28 atoms, 25 k-points, 7 steps) to 27 min (56 atoms, 15 k-points, 6 steps) on 16 vCPUs, summing to 60 min.", "r²SCAN+rVV10 relaxation in a fixed cell, 2 runs (84 atoms, spin-polarised, cell with vacuum, 6 steps): 39 min (15 k-points) and 44 min (10 k-points) on 32 vCPUs (Intel Xeon).", "r²SCAN+rVV10 single point, 7 runs (spin-polarised): from 6.2 min (28 atoms, 64 k-points, cell with vacuum) to 43 min (28 atoms, 420 k-points) on 16 vCPUs, summing to 2.2 h.", "r²SCAN+rVV10 single point, 3 runs (spin-polarised, cell with vacuum): from 11 min (56 atoms, 32 k-points) to 42 min (84 atoms, 24 k-points) on 32 vCPUs, summing to 68 min.", "r²SCAN+rVV10 single point, unfinished (14 atoms, 760 k-points, spin-polarised): 5.0 h on 16 vCPUs (Intel Xeon).", "r²SCAN+rVV10 single point, with its SCF unconverged, 2 runs (28 atoms, 456 k-points, spin-polarised): 1.8 to 3.9 h each on 32 vCPUs (AMD EPYC).", "r²SCAN+rVV10 single point, out of memory (28 atoms, 456 k-points, spin-polarised): 2 s on 32 vCPUs (Intel Xeon).", "r²SCAN+rVV10 relaxation in a fixed cell, unfinished (84 atoms, 15 k-points, spin-polarised, cell with vacuum): 8.9 h on 32 vCPUs (Intel Xeon).", "Together these used 679 vCPU-hours.", "These runs were for 7 cuts of its faces together."]}}